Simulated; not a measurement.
{"material": "CuPd(110) on B-ended NbB₂(0001) (aluminium diboride structure)", "family": "metal films on borides", "design": {"metal": "CuPd(110)", "substrate": "NbB2(0001):B"}, "interface": "CuPd(110) on B-ended NbB₂(0001) (aluminium diboride structure)", "metal_structure": "caesium chloride", "model": "A clean film on a clean face, at 0 K. It is strained to a common cell with at least six of its atoms to a layer, and never to a smaller one or a multiple of that, even where the two lattices match, so it usually meets the face at many different sites. The work of adhesion is the work to part them, or twice the metal's surface energy if that is less. The contact angle follows from it by the Young–Dupré equation.", "method": "r²SCAN+rVV10 with PAW at 450 eV, in the DFT code. The learned potential PET-MAD searched for the face's reconstruction and the film's placing, and DFT relaxed the lowest that it found, with the ceramic's lower half held and the film's outer layers rigid. There is no dipole correction. Each material's crystal and surface energy, and an insulator's band edges, were calculated once beforehand, and aren't among this design's timed runs.", "check_against_measurements": {"summary": "The work of adhesion was compared with published wetting, mostly read at second hand (Samsonov 1973, Passerone 2006 and 2007, and others). Nearly all is of liquid drops, whose works were divided by 0.78, the median ratio of the liquids' measured tensions to the calculated surface energies. On 18 pairs, changes were 1.21 J/m² off, against 1.36 for predicting none. All 18 were calculated to wet fully, though 13 were measured at over 90°, perhaps on oxidised faces. Each value is then twice the metal's surface energy, whatever the substrate. With one disputed pair, Cu on TiB₂, the method is no better than predicting no change. The height is unchecked. Those pairs are all on TiB₂, ZrB₂ and HfB₂, so the other borides are unchecked, as are films of Sb, Bi and compounds.", "properties": {"work of adhesion": {"bar": "missed, with an error in a change of 1.21 J/m² where at most 0.45 was allowed, and 55% of signs right where 80% were needed", "least_change_taken_as_resolved": "1.3 J/m²"}}}, "known_limit": "The work to part is the strained film's, while the metal's surface energy is the unstrained one. The contact angle, the cap on the work of adhesion and any interface energy therefore mix the two, and may be biased where the strain changes the film's area by over 5%, as it does in this cell. The size of that bias wasn't calculated.", "warnings": ["The film is perfectly ordered, and none of its elements is let gather at a face. Its contact angle is only formal."], "work_of_adhesion_J_per_m2": 3.77, "work_to_part_J_per_m2": 3.77, "work_to_part_before_sides_relax_J_per_m2": 3.92, "work_to_part_by_PET_MAD_J_per_m2": 2.98, "given_back_as_sides_relax_J_per_m2": {"film": 0.08, "ceramic": 0.07}, "contact_angle_degrees": 21, "metal_surface_energy_J_per_m2": 1.95, "ceramic_surface_energy_mean_of_both_faces_J_per_m2": 3.32, "first_layer_above_highest_ceramic_atom_angstrom": 1.81, "first_layer_to_nearest_ceramic_atom": {"Cu–B": {"least_angstrom": 2.04, "mean_angstrom": 2.11, "film_atoms": 7, "film_atoms_near_the_least": 7, "near_means_within_angstrom": 0.35}, "Cu–Nb": {"least_angstrom": 3.51, "mean_angstrom": 3.76, "film_atoms": 7, "film_atoms_near_the_least": 4, "near_means_within_angstrom": 0.35}, "Pd–B": {"least_angstrom": 2.11, "mean_angstrom": 2.16, "film_atoms": 7, "film_atoms_near_the_least": 7, "near_means_within_angstrom": 0.35}, "Pd–Nb": {"least_angstrom": 3.16, "mean_angstrom": 3.73, "film_atoms": 7, "film_atoms_near_the_least": 1, "near_means_within_angstrom": 0.35}}, "in_the_top_angstrom_of_a_cell_of_the_bare_face": "2 B", "area_angstrom2": 91.5, "film_principal_strains": [0.0587, -0.0072], "angle_as_laid_between_film_shortest_in_plane_bond_and_face_shortest_repeat_degrees": 17.5, "k_mesh": [5, 2, 1], "crystals": ["CuPd is indexed in Pm-3m, with a = 2.966 Å, as DFT relaxed it. It started from the Crystallography Open Database's entry 9008813, which PET-MAD relaxed first."], "structure_relaxed_by_PET_MAD": {"cell_angstrom": [[4.65, 2.684, 0.0], [-10.849, 13.422, 0.0], [0.0, 0.0, 27.327]], "elements": ["B", "B", "B", "B", "B", "B", "B", "B", "B", "B", "B", "B", "B", "B", "B", "B", "B", "B", "B", "B", "B", "B", "Nb", "Nb", "Nb", "Nb", "Nb", "Nb", "Nb", "Nb", "Nb", "Nb", "Nb", "B", "B", "B", "B", "B", "B", "B", "B", "B", "B", "B", "B", "B", "B", "B", "B", "B", "B", "B", "B", "B", "B", "Nb", "Nb", "Nb", "Nb", "Nb", "Nb", "Nb", "Nb", "Nb", "Nb", "Nb", "B", "B", "B", "B", "B", "B", "B", "B", "B", "B", "B", "B", "B", "B", "B", "B", "B", "B", "B", "B", "B", "B", "Nb", "Nb", "Nb", "Nb", "Nb", "Nb", "Nb", "Nb", "Nb", "Nb", "Nb", "Pd", "Pd", "Pd", "Pd", "Pd", "Pd", "Pd", "Cu", "Cu", "Cu", "Cu", "Cu", "Cu", "Cu", "Pd", "Pd", "Pd", "Pd", "Pd", "Pd", "Pd", "Cu", "Cu", "Cu", "Cu", "Cu", "Cu", "Cu", "Pd", "Pd", "Pd", "Pd", "Pd", "Pd", "Pd", "Cu", "Cu", "Cu", "Cu", "Cu", "Cu", "Cu", "Pd", "Pd", "Pd", "Pd", "Pd", "Pd", "Pd", "Cu", "Cu", "Cu", "Cu", "Cu", "Cu", "Cu"], "positions_angstrom": [[-7.768, 11.628, 13.741], [-6.205, 8.942, 13.59], [-4.644, 11.634, 13.719], [-4.658, 6.283, 13.581], [-3.1, 8.928, 13.69], [1.514, 6.297, 13.706], [-1.552, 6.274, 13.737], [3.097, 3.552, 13.665], [0.016, 3.573, 13.68], [-6.178, 14.334, 13.62], [1.561, 0.849, 13.637], [-6.204, 12.547, 13.688], [-4.665, 9.826, 13.706], [-7.739, 9.839, 13.615], [-3.117, 7.144, 13.616], [-1.537, 9.846, 13.732], [-1.555, 4.498, 13.671], [-0.017, 7.205, 13.624], [0.021, 1.752, 13.697], [1.522, 4.472, 13.687], [-9.294, 12.512, 13.571], [3.1, 1.778, 13.738], [-7.742, 13.429, 12.005], [-6.199, 10.74, 12.023], [-4.656, 13.408, 12.003], [-4.644, 8.068, 11.998], [-3.1, 10.738, 12.021], [-3.106, 5.366, 12.012], [-1.562, 8.048, 12.001], [-1.553, 2.685, 12.058], [-0.005, 5.368, 12.022], [0.002, 0.005, 12.008], [1.55, 2.686, 12.023], [-7.748, 11.633, 10.337], [-6.204, 8.951, 10.335], [-4.65, 11.63, 10.335], [-4.651, 6.263, 10.332], [-3.103, 8.95, 10.33], [1.552, 6.26, 10.343], [-1.551, 6.264, 10.34], [3.095, 3.584, 10.341], [-0.004, 3.578, 10.348], [-6.199, 14.319, 10.329], [1.546, 0.898, 10.337], [-6.199, 12.526, 10.332], [-4.653, 9.847, 10.334], [-7.748, 9.841, 10.337], [-3.102, 7.156, 10.327], [-1.554, 9.843, 10.335], [-1.55, 4.47, 10.341], [0.001, 7.156, 10.337], [-0.006, 1.794, 10.343], [1.549, 4.474, 10.348], [-9.3, 12.528, 10.333], [3.098, 1.79, 10.341], [-7.749, 13.422, 8.665], [-6.199, 10.738, 8.665], [-4.65, 13.422, 8.665], [-4.65, 8.053, 8.665], [-3.1, 10.738, 8.665], [-3.1, 5.369, 8.665], [-1.55, 8.053, 8.665], [-1.55, 2.684, 8.665], [0.0, 5.369, 8.665], [0.0, 0.0, 8.665], [1.55, 2.684, 8.665], [-7.75, 11.632, 6.991], [-6.2, 8.948, 6.991], [-4.65, 11.632, 6.991], [-4.65, 6.264, 6.991], [-3.1, 8.948, 6.991], [1.549, 6.264, 6.991], [-1.55, 6.264, 6.991], [3.099, 3.579, 6.991], [-0.0, 3.579, 6.991], [-6.2, 14.317, 6.991], [1.549, 0.895, 6.991], [-6.199, 12.528, 6.991], [-4.649, 9.843, 6.991], [-7.749, 9.843, 6.991], [-3.099, 7.159, 6.991], [-1.549, 9.843, 6.991], [-1.549, 4.474, 6.991], [0.001, 7.159, 6.991], [0.001, 1.79, 6.991], [1.55, 4.474, 6.991], [-9.298, 12.528, 6.991], [3.1, 1.79, 6.991], [-7.749, 13.422, 5.5], [-6.199, 10.738, 5.5], [-4.649, 13.422, 5.5], [-4.649, 8.054, 5.5], [-3.1, 10.738, 5.5], [-3.1, 5.369, 5.5], [-1.55, 8.054, 5.5], [-1.55, 2.685, 5.5], [0.0, 5.369, 5.5], [0.0, 0.0, 5.5], [1.55, 2.685, 5.5], [-1.058, 11.485, 15.649], [-8.961, 23.767, 15.661], [-3.758, 12.673, 15.639], [-4.941, 17.646, 15.642], [-2.041, 16.518, 15.636], [-7.79, 18.799, 15.271], [-6.069, 22.634, 15.634], [-1.454, 14.033, 15.456], [1.269, 12.816, 15.461], [-4.37, 15.157, 15.601], [-5.473, 20.149, 15.641], [-7.28, 16.304, 15.628], [-8.378, 21.288, 15.599], [-11.282, 22.438, 15.597], [-0.091, 13.424, 17.623], [-1.904, 9.587, 17.644], [-2.913, 14.576, 17.646], [-4.091, 19.541, 17.694], [-5.833, 15.74, 17.679], [-6.91, 20.734, 17.68], [-9.812, 21.849, 17.671], [-2.413, 12.079, 17.746], [0.429, 10.914, 17.701], [-0.599, 15.935, 17.694], [-6.479, 18.232, 17.611], [-3.499, 17.06, 17.696], [-9.171, 19.36, 17.599], [-7.495, 23.216, 17.703], [-0.966, 11.506, 19.73], [-8.936, 23.778, 19.73], [-3.844, 12.657, 19.73], [-4.951, 17.642, 19.73], [-2.073, 16.492, 19.73], [-7.829, 18.793, 19.73], [-6.058, 22.628, 19.73], [-1.519, 13.999, 19.73], [1.359, 12.848, 19.73], [-4.398, 15.149, 19.73], [-5.505, 20.135, 19.73], [-7.276, 16.3, 19.73], [-8.383, 21.285, 19.73], [-11.261, 22.436, 19.73], [-0.08, 13.424, 21.827], [-1.851, 9.589, 21.827], [-2.958, 14.574, 21.827], [-4.066, 19.56, 21.827], [-5.837, 15.725, 21.827], [-6.944, 20.71, 21.827], [-9.822, 21.86, 21.827], [-2.405, 12.082, 21.827], [0.473, 10.931, 21.827], [-0.634, 15.916, 21.827], [-6.39, 18.217, 21.827], [-3.512, 17.067, 21.827], [-9.268, 19.368, 21.827], [-7.497, 23.203, 21.827]]}, "structure_relaxed_by_DFT": {"cell_angstrom": [[4.65, 2.684, 0.0], [-10.849, 13.422, 0.0], [0.0, 0.0, 27.327]], "elements": ["B", "B", "B", "B", "B", "B", "B", "B", "B", "B", "B", "B", "B", "B", "B", "B", "B", "B", "B", "B", "B", "B", "Nb", "Nb", "Nb", "Nb", "Nb", "Nb", "Nb", "Nb", "Nb", "Nb", "Nb", "B", "B", "B", "B", "B", "B", "B", "B", "B", "B", "B", "B", "B", "B", "B", "B", "B", "B", "B", "B", "B", "B", "Nb", "Nb", "Nb", "Nb", "Nb", "Nb", "Nb", "Nb", "Nb", "Nb", "Nb", "B", "B", "B", "B", "B", "B", "B", "B", "B", "B", "B", "B", "B", "B", "B", "B", "B", "B", "B", "B", "B", "B", "Nb", "Nb", "Nb", "Nb", "Nb", "Nb", "Nb", "Nb", "Nb", "Nb", "Nb", "Pd", "Pd", "Pd", "Pd", "Pd", "Pd", "Pd", "Cu", "Cu", "Cu", "Cu", "Cu", "Cu", "Cu", "Pd", "Pd", "Pd", "Pd", "Pd", "Pd", "Pd", "Cu", "Cu", "Cu", "Cu", "Cu", "Cu", "Cu", "Pd", "Pd", "Pd", "Pd", "Pd", "Pd", "Pd", "Cu", "Cu", "Cu", "Cu", "Cu", "Cu", "Cu", "Pd", "Pd", "Pd", "Pd", "Pd", "Pd", "Pd", "Cu", "Cu", "Cu", "Cu", "Cu", "Cu", "Cu"], "positions_angstrom": [[-7.765, 11.628, 13.727], [-6.207, 8.943, 13.567], [-4.65, 11.638, 13.694], [-4.654, 6.282, 13.556], [-3.095, 8.928, 13.669], [1.512, 6.303, 13.683], [-1.551, 6.276, 13.726], [3.106, 3.548, 13.629], [0.02, 3.582, 13.648], [-6.19, 14.333, 13.594], [1.552, 0.859, 13.603], [-6.212, 12.549, 13.667], [-4.661, 9.83, 13.692], [-7.749, 9.847, 13.58], [-3.112, 7.148, 13.587], [-1.542, 9.85, 13.722], [-1.564, 4.506, 13.632], [-0.011, 7.198, 13.593], [0.026, 1.754, 13.676], [1.52, 4.471, 13.65], [-9.302, 12.515, 13.548], [3.095, 1.78, 13.724], [-7.747, 13.416, 11.967], [-6.195, 10.737, 11.984], [-4.66, 13.415, 11.959], [-4.644, 8.061, 11.955], [-3.109, 10.739, 11.982], [-3.107, 5.37, 11.962], [-1.558, 8.06, 11.965], [-1.553, 2.686, 12.011], [-0.006, 5.361, 11.978], [0.001, -0.0, 11.96], [1.551, 2.694, 11.977], [-7.749, 11.631, 10.334], [-6.204, 8.95, 10.328], [-4.648, 11.631, 10.327], [-4.652, 6.263, 10.32], [-3.104, 8.949, 10.326], [1.552, 6.26, 10.34], [-1.549, 6.263, 10.332], [3.097, 3.583, 10.33], [-0.003, 3.579, 10.335], [-6.2, 14.316, 10.322], [1.545, 0.896, 10.328], [-6.197, 12.527, 10.327], [-4.654, 9.846, 10.327], [-7.748, 9.842, 10.329], [-3.101, 7.16, 10.32], [-1.553, 9.845, 10.332], [-1.55, 4.471, 10.33], [0.003, 7.157, 10.327], [-0.006, 1.793, 10.339], [1.55, 4.475, 10.334], [-9.299, 12.528, 10.321], [3.096, 1.791, 10.332], [-7.749, 13.422, 8.665], [-6.199, 10.738, 8.665], [-4.65, 13.422, 8.665], [-4.65, 8.053, 8.665], [-3.1, 10.738, 8.665], [-3.1, 5.369, 8.665], [-1.55, 8.053, 8.665], [-1.55, 2.684, 8.665], [0.0, 5.369, 8.665], [0.0, 0.0, 8.665], [1.55, 2.684, 8.665], [-7.75, 11.632, 6.991], [-6.2, 8.948, 6.991], [-4.65, 11.632, 6.991], [-4.65, 6.264, 6.991], [-3.1, 8.948, 6.991], [1.549, 6.264, 6.991], [-1.55, 6.264, 6.991], [3.099, 3.579, 6.991], [-0.0, 3.579, 6.991], [-6.2, 14.317, 6.991], [1.549, 0.895, 6.991], [-6.199, 12.528, 6.991], [-4.649, 9.843, 6.991], [-7.749, 9.843, 6.991], [-3.099, 7.159, 6.991], [-1.549, 9.843, 6.991], [-1.549, 4.474, 6.991], [0.001, 7.159, 6.991], [0.001, 1.79, 6.991], [1.55, 4.474, 6.991], [-9.298, 12.528, 6.991], [3.1, 1.79, 6.991], [-7.749, 13.422, 5.5], [-6.199, 10.738, 5.5], [-4.649, 13.422, 5.5], [-4.649, 8.054, 5.5], [-3.1, 10.738, 5.5], [-3.1, 5.369, 5.5], [-1.55, 8.054, 5.5], [-1.55, 2.685, 5.5], [0.0, 5.369, 5.5], [0.0, 0.0, 5.5], [1.55, 2.685, 5.5], [-1.014, 11.506, 15.602], [-8.887, 23.753, 15.615], [-3.758, 12.661, 15.593], [-4.93, 17.625, 15.613], [-2.079, 16.525, 15.6], [-7.774, 18.798, 15.173], [-6.035, 22.656, 15.607], [-1.462, 14.042, 15.434], [1.335, 12.811, 15.437], [-4.385, 15.127, 15.571], [-5.454, 20.149, 15.601], [-7.275, 16.31, 15.589], [-8.339, 21.28, 15.57], [-11.234, 22.468, 15.567], [-0.067, 13.422, 17.568], [-1.859, 9.587, 17.588], [-2.918, 14.574, 17.588], [-4.081, 19.54, 17.635], [-5.828, 15.729, 17.627], [-6.887, 20.724, 17.621], [-9.791, 21.852, 17.621], [-2.392, 12.08, 17.673], [0.476, 10.922, 17.634], [-0.603, 15.923, 17.629], [-6.468, 18.219, 17.559], [-3.496, 17.06, 17.66], [-9.149, 19.362, 17.549], [-7.473, 23.205, 17.662], [-0.951, 11.502, 19.649], [-8.922, 23.774, 19.649], [-3.829, 12.652, 19.649], [-4.936, 17.638, 19.649], [-2.058, 16.487, 19.649], [-7.814, 18.788, 19.649], [-6.043, 22.623, 19.649], [-1.504, 13.994, 19.649], [1.374, 12.844, 19.649], [-4.383, 15.145, 19.649], [-5.49, 20.13, 19.649], [-7.261, 16.295, 19.649], [-8.368, 21.281, 19.649], [-11.246, 22.431, 19.649], [-0.065, 13.419, 21.746], [-1.836, 9.584, 21.746], [-2.944, 14.57, 21.746], [-4.051, 19.555, 21.746], [-5.822, 15.72, 21.746], [-6.929, 20.706, 21.746], [-9.807, 21.856, 21.746], [-2.39, 12.077, 21.746], [0.488, 10.927, 21.746], [-0.619, 15.912, 21.746], [-6.375, 18.213, 21.746], [-3.497, 17.062, 21.746], [-9.254, 19.363, 21.746], [-7.482, 23.198, 21.746]]}, "run_times": ["search of a film's placings with PET-MAD (155 atoms): 79 s on 16 vCPUs (AMD EPYC).", "r²SCAN+rVV10 relaxation of a slab, 5 runs (56 to 155 atoms): 73 to 403 s each on 16 vCPUs (Intel Xeon)."]}